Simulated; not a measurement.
{"formula": "La2CoF8", "space_group": "C2/m", "property": "electric field gradients and quadrupole couplings", "method": {"name": "r²SCAN+U (U = 2.3 eV on Co)", "program": "dft", "known_error": "In our tests on 74 crystals, none a known magnet or with a U, 83 quadrupole couplings lay typically 10% from the measured ones, but small ones can be far off, and in four salts with nearly degenerate d orbitals Fe's Mössbauer splittings were mostly 1.6 to 3 times too large."}, "notes": ["The gradients are for atoms at rest. Vzz is the tensor's principal value of largest size. A coupling is the size of eQVzz/h, for the isotope's tabulated quadrupole moment Q (Stone, IAEA, INDC(NDS)-0833, 2021). A site's number counts its element's sites in the structure's order.", "The gradients are those of the magnetic state, whose order, uneven filling of the orbitals or slight distortion can give a site a gradient or an asymmetry that the structure's symmetry forbids. Where it makes a site's atoms differ, the largest is given. An NQR line leaves out the hyperfine field of that order, which would split it.", "The remaining notes are on the crystal's structure and ground state.", "In our tests on five chlorides and bromides, the gap in r²SCAN with a U was up to 1.5 eV too narrow. We have tested no fluoride, whose gap may be several eV too narrow.", "r²SCAN+U can choose the wrong magnetic order, or give one to a crystal that really has none."], "caution": "Some of these results are doubtful; see the notes after them.", "values": {"sites": {"La": {"Vzz_1e21_V_per_m2": -8.52, "asymmetry": 0.93, "isotope": "139La", "quadrupole_coupling_size_MHz": 42.4, "highest_NQR_line_MHz": 8.25}, "Co": {"Vzz_1e21_V_per_m2": -9.39, "asymmetry": 0.51, "Vzz_axis": "at 80° to its shortest bond (to F)", "isotope": "59Co", "quadrupole_coupling_size_MHz": 95.4, "highest_NQR_line_MHz": 19.9}, "F1": {"Vzz_1e21_V_per_m2": 7.04, "asymmetry": 0.43}, "F2": {"Vzz_1e21_V_per_m2": 2.16, "asymmetry": 0.97}, "F3": {"Vzz_1e21_V_per_m2": 4.16, "asymmetry": 1.0}}}, "structure": {"cell": {"a": 10.017, "b": 7.49, "c": 4.744, "beta": 109.25}, "sites": [["La", "4i", 0.3225, 0, 0.6277], ["Co", "2a", 0, 0, 0], ["F", "4i", 0.1275, 0, 0.767], ["F", "4i", 0.4173, 0, 0.1959], ["F", "8j", 0.1416, 0.187, 0.267]], "relaxed_in": "r²SCAN+U (U = 2.3 eV on Co)", "starting_structure": "a calculated one from the Alexandria database"}, "ground_state": {"method": "r²SCAN+U", "program": "dft", "energy_above_hull_meV_per_atom": 78, "magnetic_order": "ferromagnetic", "kind_of_order_is_decided_in_this_method": false}, "notes_on_the_results": {"notes": ["By Löwdin's projections, Co's d orbitals hold 7.17 electrons, and dxy + dx²−y² − (dxz + dyz)/2 − dz² is −0.41, with z along the axis of Vzz. These counts move charge from anions to cations, so they compare only between sites with like neighbours, and to about 0.03 electron. A positive imbalance makes Vzz more positive, but uneven p orbitals, which aren't counted, often outweigh it.", "Where the asymmetry is near 1, Vzz's sign and axis say little.", "The remaining notes are on the crystal's structure and ground state.", "The magnetic order is undecided, since the lowest states are too close to rank with confidence.", "The gap depends on the order: in r²SCAN+U and on the same k-points, another state, with opposed spins and no net moment, has a gap that is 0.05 eV wider.", "The electrons with a U may settle in several states, and this is the lowest that a search found in this cell."]}, "run_times": {"this_property": ["r²SCAN+U single point with electric field gradients (11 atoms, 224 k-points, spin-polarised): 17 s on 16 vCPUs (AMD EPYC).", "r²SCAN+U single point (11 atoms, 224 k-points, spin-polarised): 25 s on 16 vCPUs (AMD EPYC).", "Together these used 11 vCPU-minutes."]}}